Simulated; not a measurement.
{"formula": "Rb2SeBr6", "space_group": "Fm-3m", "property": "refractive index and optical absorption", "method": {"name": "r²SCAN+rVV10 by independent particles, moved to HSE06's gap, without excitons, local fields, phonons or spin–orbit coupling", "program": "dft", "known_error": "In our tests on 54 crystals with direct gaps over 1.2 eV, it missed the refractive index measured below the gap by 3% on average, while Abbe numbers were about a quarter too high, and absorption near the edge was often only half the measured."}, "notes": ["The onsets share the error of HSE06's gap. In our tests on 150 semiconductors to which it gave 1 to 4 eV, HSE06 missed the measured gap by 0.3 eV on average, and was up to about 1 eV too narrow in ionic ones.", "The remaining notes are on the crystal's structure and ground state.", "The gap of a halide in r²SCAN+rVV10 is typically 25 to 35% too narrow, by our tests."], "caution": "Some of these results are doubtful; see the notes after them.", "values": {"refractive_index_at_long_wavelengths": 2.33, "electronic_permittivity": 5.45, "refractive_index_at_589_nm": 2.66, "abbe_number": null, "onset_of_direct_absorption_at_1_per_μm_eV": 2.68, "onset_above_band_gap_eV": 0.34, "onset_of_direct_absorption_at_10_per_μm_eV": 2.72, "direct_absorption_at_589_nm_per_μm": 0, "efficiency_of_an_ideal_solar_cell_0.5_μm_thick_by_direct_absorption_percent": 7.9}, "structure": {"cell": {"a": 10.466}, "sites": [["Rb", "8c", 0.25, 0.25, 0.25], ["Se", "4a", 0, 0, 0], ["Br", "24e", 0.2464, 0, 0]], "relaxed_in": "r²SCAN+rVV10", "starting_structure": "a calculated one, made by putting other elements into a structure from the Materials Project or the Crystallography Open Database and relaxing it with the learned potential PET-OMat"}, "ground_state": {"method": "r²SCAN+rVV10", "program": "dft", "energy_above_hull_meV_per_atom": 0, "magnetic_order": "none"}, "notes_on_the_results": {"notes": ["Every transition is moved up by 0.46 eV, which makes the least direct gap 2.68 eV, as in HSE06. The band gap in HSE06 is 2.34 eV, and without phonons nothing is absorbed between the two.", "The transition across r²SCAN+rVV10's least direct gap, at L, is allowed: its Kane energy 2|p|²/m is 4.36 eV, as a mean over polarisations. That is summed over the 4 transitions within about 0.03 eV of the lowest.", "Up to 10 eV, the mean ε₂, smoothed by 0.1 eV, has peaks of 7.9 at 3.1 eV, 10 at 4.1 eV and 6.1 at 8.8 eV.", "The index rises by 0.4745 from 656 to 486 nm, for an Abbe number of 3.5, which doesn't count, since the crystal absorbs at or near those wavelengths.", "Sunlight (AM1.5G) offers 8.3 mA/cm² above the band gap of 2.34 eV, of which a film 500 nm thick on a mirror, with no reflection at its front, absorbs 4.2 by direct transitions. With only the radiative loss of a perfect absorber with that gap, a film's efficiency would be 7.9%. With so indirect a gap a real film also absorbs with a phonon's help, as silicon does, and could be far more efficient.", "Spin–orbit coupling, which is left out, narrows the least direct gap by 0.13 eV, and may move the onsets by as much.", "The remaining notes are on the crystal's structure and ground state.", "The crystal's relaxation began in space group I4/m with 9 atoms in the primitive cell, and ended within 0.03 Å of the higher symmetry of space group Fm-3m."]}, "run_times": {"this_property": ["HSE06 single point with band energies (9 atoms, 3×3×3 k-mesh, bands at 5 k-points): 11 s on 16 vCPUs (Intel Xeon).", "r²SCAN+rVV10 single point with independent-particle optics (9 atoms, 4×4×4 k-mesh, 89 bands, k·p interpolation between the k-points): 40 s on 4 vCPUs (Intel Xeon).", "r²SCAN+rVV10 single point with independent-particle optics (9 atoms, 4×4×4 k-mesh, 1 k-point for the optics, 18 empty bands): 28 s on 4 vCPUs (Intel Xeon).", "Together these used 7.5 vCPU-minutes."]}}